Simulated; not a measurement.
{"formula": "Sc3As", "space_group": "I-4", "property": "Bader charges", "method": {"name": "r²SCAN, with Bader's analysis of the density", "program": "our DFT code", "known_error": "In our tests on over 100 crystals, our DFT code's and VASP's mean charges of an element differed by 0.01 e in the median, and by about 0.3 e at most, in perchlorates, where our DFT code's match a calculation with all the electrons."}, "notes": ["Sites are numbered by element in the order of the structure's list, and are given only where an element's atoms differ by 0.05 e or more.", "A Bader charge is not an oxidation state: in a salt it's usually smaller, and in an alloy it also counts how the atoms share the space.", "Our own script averages the atoms' charges, and gives any maximum of the density on a bond between two like atoms of a non-metal or metalloid to those atoms.", "Electrons between the atoms, as in an electride, count as an atom's unless the density has a maximum there.", "The remaining notes are on the crystal's structure and ground state.", "r²SCAN can give a metal moments that are too large, or that the real one lacks, and can choose the wrong order."], "caution": "The crystal's structure or ground state is in some doubt; see the notes after the results.", "values": {"mean_charges_e": {"Sc": 0.77, "As": -2.3}, "charges_of_unlike_sites_e": {"Sc1": 1.13, "Sc2": 0.6, "Sc3": 0.59}, "mean_basin_volumes_Å3": {"Sc": 17.9, "As": 31.6}, "electrons_outside_the_atoms_per_formula_unit": 0.02}, "structure": {"cell": {"a": 11.15, "c": 5.488}, "sites": [["Sc", "8g", 0.0339, 0.1397, 0.2291], ["Sc", "8g", 0.0831, 0.61, 0.002], ["Sc", "8g", 0.175, 0.7163, 0.5043], ["As", "8g", 0.0459, 0.1987, 0.7248]], "relaxed_in": "r²SCAN", "starting_structure": "a calculated one from the Alexandria database"}, "ground_state": {"method": "r²SCAN", "program": "our DFT code", "energy_above_hull_meV_per_atom": 33, "magnetic_order": "antiferromagnetic", "kind_of_order_is_decided_in_this_method": false}, "notes_on_the_results": {"notes": ["The density has maxima away from the nuclei, whose 0.02 electrons per formula unit belong to no atom.", "The remaining notes are on the crystal's structure and ground state.", "Another structure of this formula, one built by analogy with a form of Sc₃P, in space group Pnma, lies 27 meV per atom below the crystal.", "The magnetic order is undecided, since the lowest states are too close to rank with confidence."]}, "run_times": {"this_property": ["Our DFT code, r²SCAN single point with Bader charges, 2 runs (16 atoms, 320 k-points, spin-polarised): 13 to 17 min each on 16 vCPUs (Intel Xeon)."]}}